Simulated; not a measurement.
{"material": "amorphous SiO₂/largely crystalline HfO₂ with an oxide layer of 75% Li and 25% Ca", "family": "dipole layers between amorphous silica and largely crystalline hafnia", "design": {"dopant": "Li", "codopant": "Ca", "share": 25}, "added_cations_1e14_per_cm2": {"Ca": 1.81, "Li": 5.44}, "method": "Learned potentials made this structure. NEP89 quenched the two films, and PET-MAD relaxed them, and then, with every mass set to 25 u, melted the middle of the stack at 5000 K, held it at 3200 K for 4.5 ps, cooled it to 1400 K in 9 ps and then to 100 K, and relaxed it. r²SCAN at 500 eV (PAW, Γ point, dipole correction) then relaxed it for up to 12 steps, towards 0.12 eV/Å. Atoms tagged 0 stayed where the potentials put them, and those tagged 2 moved as one body. The undoped stacks' and crystalline oxides' values were calculated beforehand in the DFT code, with the same PAW files. A threshold shift is the vacuum step of a blank, which is the same stack with a layer of HfO₂, less this stack's.", "check_against_measurements": "This method missed its check: for six elements, differences between mean shifts were 0.32 V off, where 0.25 was allowed and predicting no change gives 0.44. That supports a large change's direction, and not its size. The other quantities are unchecked. No measured shift was compared for Ca. No measured shift was compared for Li.", "limits": "There is no silicon channel, gate metal or fixed charge, and the layer was put at the interface by hand. The potentials have no explicit long-range electrostatics. PET-MAD's energies favour large dipoles more than r²SCAN's do, so it probably exaggerates differences between layers. The slab's free faces can set its gap. The melt's height is fixed by an assumed volume for each oxide, which the added thickness mostly repeats.", "note": "This is one small glass. Its step scatters from glass to glass by 0.6 to 1.2 V, depending on the layer, so only the mean of many is a prediction. A state's shares are as the DFT code divides it among the atoms, and another division would give other shares.", "zero_of_the_shifts": "The blank only adds HfO₂ to HfO₂, which should shift nothing, yet its vacuum step lies 0.26 ± 0.05 V from that of the stack with no layer, for an unknown cause. So the zero of these shifts is unsure by about that much, and those from the blank were mostly more negative than the measured ones.", "threshold_shift_of_all_cells_V": {"mean": -0.872, "standard_error": 0.086, "cells": 127, "mean_from_the_stack_with_no_layer": -0.613}, "r2SCAN": {"vacuum_step_hafnia_less_silica_eV": -1.832, "slab_gap_eV": 3.202, "highest_filled_state_shares": {"Si": 0.05, "O": 0.93, "Hf": 0.0, "Li": 0.02, "Ca": 0.0}, "lowest_empty_state_shares": {"Si": 0.0, "O": 0.4, "Hf": 0.6, "Li": 0.0, "Ca": 0.0}, "threshold_shift_V": -0.08, "largest_force_left_eV_per_angstrom": 0.11, "dopants": {"Ca": {"effective_coordination_number": 5.3, "oxygen_bond_angstrom": 2.372, "share_of_its_oxygens_on_Si": 0.75, "share_of_its_oxygens_on_Hf": 0.42}, "Li": {"effective_coordination_number": 2.72, "oxygen_bond_angstrom": 1.947, "share_of_its_oxygens_on_Si": 0.79, "share_of_its_oxygens_on_Hf": 0.36}}, "Si_O_Si_bridges": 42, "oxygens_on_one_Si": 12, "O_O_bonds": 0}, "structure_from_the_learned_potentials": {"cell_angstrom": [10.5, 10.5, 28.0], "elements": "Si Si O O O O Si Si O Si Si Si O O Si O O O O O Si Si Si O Si Si O O Si Si O Si O O O O O Si Si O O O O O O O O O O O Si O Si O O O Si O O O Si O O O O O O O O Si Si O O O O O O O O Hf Hf O Hf Hf O O Hf O O Hf Hf O O O Hf O O O O O O O Hf O O Hf Hf Hf Hf O O Hf Hf O O O Hf Hf O O O O O O Hf O O Hf Hf O O O O Hf O O Hf O O O Hf O Hf O O Li O Li Ca O Li Li Li Li Ca O O", "tags": "0101000101110111110101010110000011101111000110111011010110100001100110101222221122222221122112121212111111122221122122211121221212122111112211111111111111111", "positions_angstrom": [[0.085, 1.847, 6.49], [1.086, 8.162, 9.576], [5.733, 1.923, 9.153], [1.6, 3.558, 11.504], [9.48, 2.924, 5.859], [9.494, 8.159, 6.43], [8.336, 3.964, 6.486], [1.301, 9.093, 12.533], [6.788, 7.422, 6.201], [3.201, 3.623, 11.5], [6.829, 0.732, 9.217], [3.849, 10.006, 13.559], [6.843, 3.628, 5.912], [1.42, 7.752, 13.368], [5.37, 9.081, 11.028], [3.764, 4.814, 12.476], [8.226, 8.468, 13.346], [10.33, 9.809, 12.59], [8.656, 5.58, 6.382], [7.147, 6.069, 13.446], [0.212, 9.227, 6.782], [0.007, 3.684, 11.763], [4.4, 2.756, 8.758], [10.18, 2.388, 12.783], [8.275, 7.118, 6.862], [8.84, 7.617, 9.919], [1.551, 8.962, 10.913], [4.267, 8.167, 5.419], [3.259, 9.254, 6.169], [3.869, 7.798, 8.538], [1.657, 8.867, 6.058], [5.261, 3.991, 6.173], [6.256, 2.961, 13.115], [8.14, 6.773, 11.146], [9.839, 9.425, 15.198], [4.216, 2.88, 5.548], [4.215, 9.609, 12.037], [4.88, 2.304, 13.401], [7.424, 7.329, 12.526], [3.715, 3.543, 9.988], [1.594, 2.156, 5.941], [10.28, 0.24, 6.294], [2.362, 7.375, 8.966], [4.761, 8.167, 9.836], [2.225, 10.288, 13.328], [8.092, 7.309, 8.483], [8.348, 1.498, 9.628], [3.686, 2.261, 12.255], [6.288, 10.323, 10.524], [3.715, 9.208, 7.74], [9.32, 1.945, 14.132], [8.826, 9.164, 10.208], [5.203, 6.975, 6.098], [6.079, 8.057, 12.052], [8.313, 3.641, 8.067], [8.492, 0.614, 13.672], [9.213, 9.647, 13.762], [0.012, 2.103, 8.092], [10.402, 7.088, 9.833], [4.516, 6.73, 7.538], [3.172, 1.799, 6.218], [5.078, 5.465, 5.473], [3.427, 1.845, 7.829], [9.972, 4.981, 12.444], [9.841, 3.477, 10.285], [3.462, 0.288, 5.662], [4.916, 3.97, 7.785], [4.699, 0.814, 13.998], [7.167, 10.408, 7.943], [9.313, 2.744, 8.96], [3.412, 4.728, 14.122], [0.502, 9.185, 8.4], [0.477, 9.66, 18.296], [4.34, 4.248, 20.768], [1.864, 2.493, 22.526], [4.673, 5.998, 22.58], [9.923, 2.491, 22.58], [1.864, 5.996, 22.526], [5.434, 0.787, 16.848], [9.477, 6.006, 17.436], [3.23, 9.495, 21.053], [7.113, 9.497, 22.524], [5.818, 7.744, 22.154], [0.566, 4.24, 22.155], [4.34, 0.746, 20.769], [1.812, 7.746, 20.567], [0.565, 7.742, 22.154], [2.874, 7.713, 16.887], [8.427, 0.709, 17.014], [0.569, 0.741, 22.156], [8.481, 9.494, 21.053], [0.087, 4.374, 16.9], [5.673, 2.472, 18.713], [9.593, 0.743, 20.768], [4.267, 2.494, 17.248], [7.063, 7.742, 20.567], [2.884, 0.818, 16.805], [1.864, 9.493, 22.526], [0.189, 7.572, 16.919], [7.114, 5.997, 22.527], [8.072, 4.47, 16.928], [3.007, 9.485, 18.819], [6.779, 4.244, 18.483], [4.212, 5.839, 14.984], [4.085, 3.205, 14.618], [1.589, 7.718, 18.431], [1.513, 4.194, 18.41], [3.229, 5.998, 21.053], [5.815, 0.744, 22.155], [4.672, 9.494, 22.58], [7.11, 2.493, 22.525], [4.265, 9.484, 17.023], [9.368, 9.31, 17.116], [9.923, 5.992, 22.578], [1.813, 4.245, 20.57], [5.396, 7.696, 16.783], [8.48, 2.491, 21.054], [8.48, 5.992, 21.052], [4.67, 2.498, 22.581], [8.181, 9.443, 18.901], [2.981, 2.465, 18.914], [0.433, 5.962, 18.846], [9.59, 4.24, 20.769], [8.213, 2.587, 18.79], [3.23, 2.497, 21.053], [7.062, 0.744, 20.568], [0.468, 2.292, 18.196], [5.815, 4.246, 22.156], [9.318, 2.696, 16.898], [7.06, 4.246, 20.57], [5.635, 5.985, 18.645], [1.813, 0.747, 20.568], [9.591, 7.743, 20.766], [6.744, 7.736, 18.44], [8.151, 7.65, 16.974], [2.938, 6.019, 18.858], [6.886, 0.737, 18.394], [2.932, 4.193, 17.016], [4.341, 7.746, 20.766], [9.923, 9.492, 22.58], [1.728, 0.742, 18.461], [8.17, 5.997, 18.983], [4.181, 5.965, 17.165], [5.687, 9.494, 18.541], [5.446, 4.186, 16.854], [0.811, 5.925, 13.323], [10.454, 1.72, 15.311], [8.94, 0.171, 11.191], [1.828, 2.148, 14.211], [1.852, 4.516, 14.247], [5.162, 7.482, 14.719], [1.864, 7.9, 15.195], [8.84, 10.008, 8.558], [8.169, 5.027, 12.109], [6.695, 4.404, 14.816], [4.061, 9.053, 14.847], [8.417, 2.978, 14.949]]}, "structure_after_r2SCAN": {"cell_angstrom": [10.5, 10.5, 28.0], "elements": "Si Si O O O O Si Si O Si Si Si O O Si O O O O O Si Si Si O Si Si O O Si Si O Si O O O O O Si Si O O O O O O O O O O O Si O Si O O O Si O O O Si O O O O O O O O Si Si O O O O O O O O Hf Hf O Hf Hf O O Hf O O Hf Hf O O O Hf O O O O O O O Hf O O Hf Hf Hf Hf O O Hf Hf O O O Hf Hf O O O O O O Hf O O Hf Hf O O O O Hf O O Hf O O O Hf O Hf O O Li O Li Ca O Li Li Li Li Ca O O", "tags": "0101000101110111110101010110000011101111000110111011010110100001100110101222221122222221122112121212111111122221122122211121221212122111112211111111111111111", "positions_angstrom": [[0.085, 1.847, 6.49], [1.082, 8.15, 9.549], [5.733, 1.923, 9.153], [1.478, 3.599, 11.427], [9.48, 2.924, 5.859], [9.494, 8.159, 6.43], [8.336, 3.964, 6.486], [1.331, 9.02, 12.464], [6.788, 7.422, 6.201], [3.07, 3.585, 11.43], [6.859, 0.766, 9.18], [3.915, 9.924, 13.41], [6.843, 3.628, 5.912], [1.36, 7.654, 13.267], [5.439, 9.077, 10.941], [3.677, 4.756, 12.396], [8.459, 8.18, 13.331], [10.386, 9.791, 12.483], [8.656, 5.58, 6.382], [6.953, 6.041, 13.338], [0.212, 9.227, 6.782], [-0.111, 3.638, 11.734], [4.4, 2.756, 8.758], [10.024, 2.229, 12.552], [8.275, 7.118, 6.862], [8.845, 7.558, 9.923], [1.594, 8.95, 10.859], [4.267, 8.167, 5.419], [3.259, 9.254, 6.169], [3.869, 7.798, 8.538], [1.657, 8.867, 6.058], [5.261, 3.991, 6.173], [6.167, 2.952, 12.825], [8.109, 6.66, 11.082], [9.977, 9.398, 15.047], [4.216, 2.88, 5.548], [4.199, 9.534, 11.881], [4.832, 2.248, 13.195], [7.45, 7.264, 12.466], [3.653, 3.526, 9.952], [1.594, 2.156, 5.941], [10.28, 0.24, 6.294], [2.362, 7.375, 8.966], [4.844, 8.098, 9.797], [2.276, 10.165, 13.285], [8.092, 7.309, 8.483], [8.359, 1.51, 9.631], [3.527, 2.202, 12.177], [6.297, 10.342, 10.452], [3.715, 9.208, 7.74], [9.226, 1.784, 13.924], [8.802, 9.1, 10.238], [5.203, 6.975, 6.098], [6.241, 8.217, 12.044], [8.313, 3.641, 8.067], [8.426, 0.408, 13.523], [9.274, 9.514, 13.629], [0.012, 2.103, 8.092], [10.414, 7.061, 9.833], [4.516, 6.73, 7.538], [3.172, 1.799, 6.218], [5.078, 5.465, 5.473], [3.427, 1.845, 7.829], [9.792, 4.853, 12.522], [9.762, 3.582, 10.239], [3.462, 0.288, 5.662], [4.916, 3.97, 7.785], [4.749, 0.757, 13.793], [7.164, 10.456, 7.889], [9.313, 2.744, 8.96], [3.347, 4.609, 14.021], [0.502, 9.185, 8.4], [0.474, 9.533, 18.076], [4.325, 4.134, 20.511], [1.848, 2.379, 22.269], [4.657, 5.884, 22.323], [9.907, 2.377, 22.323], [1.848, 5.882, 22.27], [5.397, 0.671, 16.623], [9.468, 5.891, 17.169], [3.214, 9.381, 20.796], [7.097, 9.383, 22.267], [5.802, 7.63, 21.897], [0.55, 4.126, 21.898], [4.324, 0.632, 20.512], [1.797, 7.632, 20.31], [0.55, 7.628, 21.897], [2.854, 7.626, 16.641], [8.395, 0.577, 16.792], [0.553, 0.627, 21.899], [8.465, 9.38, 20.796], [0.056, 4.241, 16.663], [5.669, 2.363, 18.462], [9.577, 0.628, 20.511], [4.261, 2.393, 16.998], [7.047, 7.628, 20.31], [2.818, 0.767, 16.482], [1.848, 9.379, 22.269], [0.196, 7.449, 16.656], [7.099, 5.883, 22.27], [8.045, 4.374, 16.664], [3.006, 9.4, 18.556], [6.768, 4.141, 18.237], [4.156, 5.738, 14.834], [4.108, 3.109, 14.491], [1.58, 7.608, 18.183], [1.481, 4.065, 18.159], [3.213, 5.883, 20.796], [5.8, 0.63, 21.898], [4.656, 9.38, 22.323], [7.095, 2.379, 22.268], [4.279, 9.343, 16.774], [9.363, 9.209, 16.912], [9.908, 5.878, 22.321], [1.797, 4.13, 20.313], [5.397, 7.562, 16.574], [8.464, 2.377, 20.797], [8.464, 5.878, 20.796], [4.654, 2.384, 22.324], [8.169, 9.321, 18.672], [2.97, 2.331, 18.66], [0.415, 5.849, 18.583], [9.575, 4.126, 20.512], [8.203, 2.484, 18.539], [3.214, 2.383, 20.796], [7.047, 0.63, 20.312], [0.448, 2.162, 17.943], [5.799, 4.132, 21.899], [9.273, 2.586, 16.661], [7.044, 4.132, 20.313], [5.629, 5.874, 18.441], [1.797, 0.633, 20.311], [9.575, 7.629, 20.509], [6.75, 7.615, 18.195], [8.155, 7.555, 16.725], [2.916, 5.924, 18.62], [6.855, 0.618, 18.147], [2.906, 4.083, 16.797], [4.326, 7.632, 20.509], [9.907, 9.378, 22.322], [1.725, 0.632, 18.193], [8.172, 5.885, 18.722], [4.172, 5.867, 16.959], [5.689, 9.372, 18.295], [5.421, 4.096, 16.645], [0.74, 5.805, 13.241], [10.381, 1.624, 15.09], [9.096, 0.193, 11.089], [1.882, 1.927, 14.253], [1.8, 4.329, 14.169], [5.201, 7.301, 14.417], [1.538, 7.814, 15.143], [8.691, 9.737, 8.475], [7.972, 4.874, 11.926], [6.641, 4.29, 14.624], [4.224, 8.967, 14.662], [8.283, 2.776, 14.748]]}, "run_times": ["melt and quench of 2 cells with the learned potential PET-MAD, 64 runs (157 atoms): 1,968 to 5,883 s each on 4 vCPUs (AMD EPYC, Intel Xeon).", "r²SCAN relaxation, 127 runs (157 atoms): 94 to 970 s each on 16 vCPUs (AMD EPYC, Intel Xeon).", "HSE06 single point, 4 runs (157 atoms): 369 to 795 s each on 16 vCPUs (AMD EPYC, Intel Xeon)."]}